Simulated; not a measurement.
{"material": "amorphous Ti₀.₉Sn₀.₁O₂ on 3C-SiC", "family": "amorphous insulators on silicon, germanium and other cubic channels", "design": {"channel": "3C-SiC", "host": "Ti", "guest": "Sn", "share": 0.1, "nitrogen": 0}, "what": "one periodic stack of amorphous Ti₀.₉Sn₀.₁O₂ and 3C-SiC(001), with two interfaces", "formula": "Sn3Ti25C60O76Si70", "method": "A stack is periodic, with two abrupt interfaces on 3C-SiC(001), and has no native oxide, interlayer, hydrogen or fixed charge. Both of the channel's faces end in Si. The insulator has just enough extra anions to take the electrons of the faces' cut bonds. The insulator was melted and quenched between the faces by the learned potential PET-MAD, with every mass set to 25 u, under restraints that keep the channel whole, its back bonds free of anions, the anions apart and the film unpolarised. Then r²SCAN relaxed it for up to about eight steps at one k-point, with the channel's inner planes held, and lined up the two sides by the potentials at their atoms. The insulator's edges are medians over 6 cells of the glass alone, which PET-MAD quenched and r²SCAN relaxed. They are from PBE0 with 1/ε∞ of exact exchange, in one snapshot of PET-MAD's zero-point and 300 K vibrations. The channel's edges are HSE06's at r²SCAN's lattice, with the valence edge raised as spin–orbit coupling raises r²SCAN's. The code is our DFT code, but for the channel's lattice and spin–orbit shift and the glass's ε∞, which are VASP's.", "check_against_measurements": {"summary": "This method failed its check, against internal photoemission from one group on 12 channels and photoemission from seven groups on silicon. Between channels, a change in the insulator's conduction edge over the channel's valence edge was 0.68 eV off (root mean square), where 0.5 was allowed and predicting no change gives 0.70. A change of insulator was 0.69 eV off for electrons, against 0.64, and 0.87 for holes, against 0.92. Without silica, both were about twice as far off as predicting no change. Against internal photoemission, the conduction edges of insulators other than silica lay 0.5 eV too low on silicon, on average, and 0.5 eV too high on germanium. Barriers for holes were 0.7 eV too high on average, and Al₂O₃'s and HfO₂'s on silicon 0.9 to 2.3 eV too high. Nine of the alloy channels weren't compared, SiGe among them. The channel's gap, which the barrier for electrons subtracts, is unchecked, as are the density, the permittivity and the bonds.", "properties": {}}, "caveats": ["The potential feels no long-range field, and it sets where the ions near the interface end up, and so the interface's dipole. Melting eight pairs again in r²SCAN moved their mean barriers by up to 0.7 eV, and the standard errors leave that out.", "A stack has a gap if r²SCAN gives it over 0.3 eV at its one k-point. The others are averaged in, and the mean is unsound if they are the majority.", "By our own rule, a cell is partly crystallised if its cations' strongest Bragg peak is over half a perfect crystal's. Glassy ones have 0.15 to 0.4 of it, and some lie between.", "The hybrid's gaps of these glasses can miss those of real films by about 2 eV either way. Silica's is 9.9 eV against a measured 8.9 (Afanas'ev and Stesmans, 2000)."], "this_stack": {"electron_barrier_ev": 0.907, "hole_barrier_ev": 1.563, "r2scan_gap_at_one_k_point_ev": 2.164}, "mean_of_all_stacks": {"electron_barrier_ev": 0.736, "hole_barrier_ev": 1.734, "percent_with_a_gap": 60.0}, "partly_crystallised": false, "strongest_bragg_peak_of_the_cations": 0.433, "mean_atom_of_the_channel_faces": {"bonds_to_insulator_anions": 2.05, "bonds_to_insulator_cations": 0.0, "bonds_along_the_face": 0.0, "share_with_under_four_bonds": 0.0}, "largest_force_left_ev_angstrom": 0.128, "quench_ps": 14.4, "structure_from_learned_potential": {"lattice_angstrom": [[8.708, 4.354, 0.0], [-4.354, 8.708, 0.0], [0.0, 0.0, 32.429]], "sites_fractional": [["Si", 0.9958, 0.0012, 0.4004], ["Si", 0.2796, 0.0906, 0.4006], ["Si", 0.1951, 0.3994, 0.3969], ["Si", 0.5026, 0.4963, 0.4108], ["Si", 0.4339, 0.783, 0.4109], ["Si", 0.7121, 0.9056, 0.4005], ["Si", 0.5736, 0.1842, 0.4096], ["Si", 0.9147, 0.3131, 0.4034], ["Si", 0.8041, 0.6057, 0.3986], ["Si", 0.0843, 0.6997, 0.3987], ["C", 0.2466, 0.2453, 0.367], ["C", 0.3491, 0.9377, 0.373], ["C", 0.4559, 0.6438, 0.3713], ["C", 0.5507, 0.3451, 0.3748], ["C", 0.6478, 0.0551, 0.371], ["C", 0.7533, 0.7551, 0.3669], ["C", 0.8515, 0.4519, 0.3679], ["C", 0.9459, 0.1552, 0.3697], ["C", 0.0462, 0.8521, 0.3671], ["C", 0.1485, 0.5537, 0.3668], ["Si", 0.0964, 0.1991, 0.3346], ["Si", 0.202, 0.8964, 0.3361], ["Si", 0.3047, 0.6022, 0.3362], ["Si", 0.402, 0.2989, 0.3366], ["Si", 0.4978, 0.9975, 0.3372], ["Si", 0.5998, 0.699, 0.3358], ["Si", 0.6978, 0.3969, 0.3373], ["Si", 0.7966, 0.1041, 0.3363], ["Si", 0.8999, 0.8016, 0.3336], ["Si", 0.9991, 0.5007, 0.3339], ["C", 0.15, 0.05, 0.3021], ["C", 0.45, 0.15, 0.3021], ["C", 0.35, 0.45, 0.3021], ["C", 0.65, 0.55, 0.3021], ["C", 0.55, 0.85, 0.3021], ["C", 0.85, 0.95, 0.3021], ["C", 0.75, 0.25, 0.3021], ["C", 0.05, 0.35, 0.3021], ["C", 0.95, 0.65, 0.3021], ["C", 0.25, 0.75, 0.3021], ["Si", 0.0, 0.0, 0.2685], ["Si", 0.3, 0.1, 0.2685], ["Si", 0.2, 0.4, 0.2685], ["Si", 0.5, 0.5, 0.2685], ["Si", 0.4, 0.8, 0.2685], ["Si", 0.7, 0.9, 0.2685], ["Si", 0.6, 0.2, 0.2685], ["Si", 0.9, 0.3, 0.2685], ["Si", 0.8, 0.6, 0.2685], ["Si", 0.1, 0.7, 0.2685], ["C", 0.25, 0.25, 0.235], ["C", 0.35, 0.95, 0.235], ["C", 0.45, 0.65, 0.235], ["C", 0.55, 0.35, 0.235], ["C", 0.65, 0.05, 0.235], ["C", 0.75, 0.75, 0.235], ["C", 0.85, 0.45, 0.235], ["C", 0.95, 0.15, 0.235], ["C", 0.05, 0.85, 0.235], ["C", 0.15, 0.55, 0.235], ["Si", 0.1, 0.2, 0.2014], ["Si", 0.2, 0.9, 0.2014], ["Si", 0.3, 0.6, 0.2014], ["Si", 0.4, 0.3, 0.2014], ["Si", 0.5, 1.0, 0.2014], ["Si", 0.6, 0.7, 0.2014], ["Si", 0.7, 0.4, 0.2014], ["Si", 0.8, 0.1, 0.2014], ["Si", 0.9, 0.8, 0.2014], ["Si", 1.0, 0.5, 0.2014], ["C", 0.15, 0.05, 0.1678], ["C", 0.45, 0.15, 0.1678], ["C", 0.35, 0.45, 0.1678], ["C", 0.65, 0.55, 0.1678], ["C", 0.55, 0.85, 0.1678], ["C", 0.85, 0.95, 0.1678], ["C", 0.75, 0.25, 0.1678], ["C", 0.05, 0.35, 0.1678], ["C", 0.95, 0.65, 0.1678], ["C", 0.25, 0.75, 0.1678], ["Si", 0.0, 0.0, 0.1343], ["Si", 0.3, 0.1, 0.1343], ["Si", 0.2, 0.4, 0.1343], ["Si", 0.5, 0.5, 0.1343], ["Si", 0.4, 0.8, 0.1343], ["Si", 0.7, 0.9, 0.1343], ["Si", 0.6, 0.2, 0.1343], ["Si", 0.9, 0.3, 0.1343], ["Si", 0.8, 0.6, 0.1343], ["Si", 0.1, 0.7, 0.1343], ["C", 0.25, 0.25, 0.1007], ["C", 0.35, 0.95, 0.1007], ["C", 0.45, 0.65, 0.1007], ["C", 0.55, 0.35, 0.1007], ["C", 0.65, 0.05, 0.1007], ["C", 0.75, 0.75, 0.1007], ["C", 0.85, 0.45, 0.1007], ["C", 0.95, 0.15, 0.1007], ["C", 0.05, 0.85, 0.1007], ["C", 0.15, 0.55, 0.1007], ["Si", 0.0981, 0.2032, 0.0679], ["Si", 0.1993, 0.9032, 0.0673], ["Si", 0.3033, 0.603, 0.0657], ["Si", 0.4007, 0.3016, 0.0679], ["Si", 0.4991, 0.999, 0.0676], ["Si", 0.5951, 0.6968, 0.065], ["Si", 0.6987, 0.3981, 0.0664], ["Si", 0.8015, 0.0974, 0.0678], ["Si", 0.8998, 0.7991, 0.0673], ["Si", 0.9993, 0.5012, 0.0674], ["C", 0.1468, 0.0556, 0.0346], ["C", 0.4503, 0.1511, 0.0354], ["C", 0.3525, 0.4493, 0.0327], ["C", 0.643, 0.5439, 0.0296], ["C", 0.5447, 0.8501, 0.0315], ["C", 0.8501, 0.9477, 0.0337], ["C", 0.7529, 0.245, 0.0343], ["C", 0.0489, 0.3528, 0.0337], ["C", 0.9487, 0.6499, 0.0332], ["C", 0.2513, 0.757, 0.0318], ["Si", 0.9996, 0.0019, 0.0013], ["Si", 0.2939, 0.1208, 0.0033], ["Si", 0.1979, 0.4077, 0.0016], ["Si", 0.4997, 0.462, 0.9941], ["Si", 0.3871, 0.8367, 0.9964], ["Si", 0.7013, 0.8928, 0.0009], ["Si", 0.606, 0.1813, 0.0028], ["Si", 0.9001, 0.2988, 0.0011], ["Si", 0.7993, 0.596, 0.0002], ["Si", 0.0982, 0.7048, 0.0009], ["O", 0.25, 0.7883, 0.6959], ["O", 0.3393, 0.9871, 0.9772], ["Ti", 0.4728, 0.4419, 0.6586], ["O", 0.0271, 0.9106, 0.6493], ["O", 0.7852, 0.39, 0.6242], ["Ti", 0.7687, 0.3985, 0.6778], ["Ti", 0.4279, 0.601, 0.5819], ["O", 0.937, 0.4333, 0.7001], ["O", 0.0394, 0.7202, 0.7365], ["O", 0.7357, 0.5051, 0.5086], ["Ti", 0.2752, 0.1153, 0.644], ["Ti", 0.1298, 0.7538, 0.8444], ["O", 0.9336, 0.5016, 0.5616], ["O", 0.4644, 0.664, 0.8702], ["Ti", 0.7271, 0.3166, 0.4941], ["Ti", 0.8316, 0.6688, 0.5493], ["O", 0.9452, 0.6461, 0.4236], ["O", 0.5, 0.0297, 0.5493], ["O", 0.3299, 0.9951, 0.4959], ["O", 0.1365, 0.05, 0.4251], ["O", 0.3269, 0.4464, 0.4238], ["Ti", 0.3449, 0.4432, 0.4869], ["Ti", 0.08, 0.5639, 0.5955], ["Ti", 0.1099, 0.6906, 0.4876], ["O", 0.8514, 0.7111, 0.6685], ["O", 0.5793, 0.3078, 0.6828], ["Sn", 0.9089, 0.2978, 0.5854], ["O", 0.7997, 0.9031, 0.5664], ["O", 0.9828, 0.7317, 0.5879], ["O", 0.764, 0.9687, 0.6685], ["O", 0.1848, 0.6602, 0.8934], ["O", 0.2455, 0.262, 0.9778], ["Ti", 0.585, 0.872, 0.7508], ["Sn", 0.424, 0.7919, 0.8249], ["O", 0.9592, 0.9892, 0.7316], ["O", 0.1108, 0.989, 0.5585], ["O", 0.4162, 0.7391, 0.7651], ["O", 0.8515, 0.447, 0.9773], ["O", 0.9269, 0.1134, 0.6116], ["O", 0.233, 0.5048, 0.7242], ["O", 0.5634, 0.9168, 0.8061], ["O", 0.1985, 0.6538, 0.8033], ["O", 0.1103, 0.5981, 0.6522], ["Ti", 0.2909, 0.9249, 0.5479], ["O", 0.6746, 0.6777, 0.5941], ["O", 0.2831, 0.9329, 0.6188], ["O", 0.5764, 0.8644, 0.427], ["O", 0.8551, 0.951, 0.4252], ["O", 0.5274, 0.4273, 0.4592], ["Ti", 0.6315, 0.1031, 0.6788], ["O", 0.0493, 0.8535, 0.9775], ["O", 0.8049, 0.2046, 0.6899], ["O", 0.4326, 0.6787, 0.4519], ["O", 0.3264, 0.2674, 0.5002], ["O", 0.6682, 0.5802, 0.4263], ["O", 0.3322, 0.1871, 0.5957], ["Ti", 0.0311, 0.7461, 0.6777], ["O", 0.4344, 0.5092, 0.9504], ["Ti", 0.3578, 0.6378, 0.9147], ["O", 0.5428, 0.799, 0.6956], ["O", 0.8125, 0.3092, 0.4414], ["O", 0.1802, 0.7508, 0.4359], ["O", 0.4191, 0.6415, 0.6394], ["O", 0.6535, 0.0394, 0.9775], ["O", 0.6016, 0.044, 0.7318], ["Ti", 0.5123, 0.2203, 0.5824], ["O", 0.428, 0.7816, 0.5637], ["O", 0.8531, 0.2495, 0.5284], ["O", 0.4143, 0.0491, 0.6747], ["O", 0.7539, 0.7926, 0.7566], ["O", 0.638, 0.5516, 0.677], ["Ti", 0.5926, 0.6166, 0.4877], ["O", 0.7506, 0.7459, 0.9771], ["O", 0.2569, 0.8862, 0.8442], ["O", 0.9342, 0.7197, 0.5058], ["O", 0.1508, 0.5563, 0.9778], ["O", 0.4598, 0.5417, 0.5243], ["O", 0.5632, 0.3154, 0.9763], ["O", 0.5759, 0.2619, 0.5284], ["Ti", 0.9711, 0.939, 0.5906], ["O", 0.2508, 0.5595, 0.5752], ["O", 0.0736, 0.3755, 0.6151], ["O", 0.6569, 0.7539, 0.5186], ["Ti", 0.4569, 0.1309, 0.4949], ["O", 0.1731, 0.5163, 0.4906], ["O", 0.9502, 0.1502, 0.9777], ["Ti", 0.9289, 0.0631, 0.6798], ["Ti", 0.2401, 0.6687, 0.7454], ["O", 0.6228, 0.1611, 0.4585], ["O", 0.9737, 0.8268, 0.8199], ["Ti", 0.6713, 0.7283, 0.6539], ["O", 0.4125, 0.1426, 0.4276], ["O", 0.6224, 0.1494, 0.6177], ["O", 0.4064, 0.7658, 0.9522], ["O", 0.4985, 0.4158, 0.6027], ["O", 0.11, 0.1719, 0.6749], ["O", 0.0632, 0.3539, 0.4238], ["O", 0.3158, 0.339, 0.6638], ["Sn", 0.1229, 0.3897, 0.6794], ["Ti", 0.609, 0.8729, 0.5711], ["O", 0.2095, 0.776, 0.5238], ["Ti", 0.926, 0.8428, 0.7655], ["Ti", 0.3878, 0.8412, 0.6598], ["O", 0.5635, 0.8786, 0.6251]]}, "structure_after_r2scan": {"lattice_angstrom": [[8.708, 4.354, 0.0], [-4.354, 8.708, 0.0], [0.0, 0.0, 32.429]], "sites_fractional": [["Si", 0.998, 0.0016, 0.4004], ["Si", 0.2826, 0.0908, 0.4006], ["Si", 0.1975, 0.3999, 0.3971], ["Si", 0.5063, 0.4915, 0.4098], ["Si", 0.4363, 0.7834, 0.4115], ["Si", 0.7145, 0.9054, 0.4002], ["Si", 0.5769, 0.1823, 0.4088], ["Si", 0.9175, 0.3134, 0.4031], ["Si", 0.8067, 0.6062, 0.3984], ["Si", 0.0866, 0.6997, 0.3988], ["C", 0.2486, 0.2458, 0.3673], ["C", 0.3509, 0.9378, 0.3731], ["C", 0.457, 0.6428, 0.3722], ["C", 0.5531, 0.3429, 0.3746], ["C", 0.6496, 0.0541, 0.3706], ["C", 0.7546, 0.7547, 0.3669], ["C", 0.8526, 0.4519, 0.3681], ["C", 0.9477, 0.1554, 0.3698], ["C", 0.0478, 0.852, 0.3673], ["C", 0.15, 0.5535, 0.367], ["Si", 0.0979, 0.1997, 0.3347], ["Si", 0.2029, 0.8967, 0.3363], ["Si", 0.3052, 0.6023, 0.3364], ["Si", 0.4026, 0.2985, 0.3365], ["Si", 0.4986, 0.9973, 0.3372], ["Si", 0.6006, 0.6991, 0.336], ["Si", 0.6994, 0.397, 0.3372], ["Si", 0.7981, 0.1041, 0.3362], ["Si", 0.9011, 0.8017, 0.3337], ["Si", 0.0002, 0.501, 0.334], ["C", 0.15, 0.05, 0.3021], ["C", 0.45, 0.15, 0.3021], ["C", 0.35, 0.45, 0.3021], ["C", 0.65, 0.55, 0.3021], ["C", 0.55, 0.85, 0.3021], ["C", 0.85, 0.95, 0.3021], ["C", 0.75, 0.25, 0.3021], ["C", 0.05, 0.35, 0.3021], ["C", 0.95, 0.65, 0.3021], ["C", 0.25, 0.75, 0.3021], ["Si", 0.0, 0.0, 0.2685], ["Si", 0.3, 0.1, 0.2685], ["Si", 0.2, 0.4, 0.2685], ["Si", 0.5, 0.5, 0.2685], ["Si", 0.4, 0.8, 0.2685], ["Si", 0.7, 0.9, 0.2685], ["Si", 0.6, 0.2, 0.2685], ["Si", 0.9, 0.3, 0.2685], ["Si", 0.8, 0.6, 0.2685], ["Si", 0.1, 0.7, 0.2685], ["C", 0.25, 0.25, 0.235], ["C", 0.35, 0.95, 0.235], ["C", 0.45, 0.65, 0.235], ["C", 0.55, 0.35, 0.235], ["C", 0.65, 0.05, 0.235], ["C", 0.75, 0.75, 0.235], ["C", 0.85, 0.45, 0.235], ["C", 0.95, 0.15, 0.235], ["C", 0.05, 0.85, 0.235], ["C", 0.15, 0.55, 0.235], ["Si", 0.1, 0.2, 0.2014], ["Si", 0.2, 0.9, 0.2014], ["Si", 0.3, 0.6, 0.2014], ["Si", 0.4, 0.3, 0.2014], ["Si", 0.5, 1.0, 0.2014], ["Si", 0.6, 0.7, 0.2014], ["Si", 0.7, 0.4, 0.2014], ["Si", 0.8, 0.1, 0.2014], ["Si", 0.9, 0.8, 0.2014], ["Si", 1.0, 0.5, 0.2014], ["C", 0.15, 0.05, 0.1678], ["C", 0.45, 0.15, 0.1678], ["C", 0.35, 0.45, 0.1678], ["C", 0.65, 0.55, 0.1678], ["C", 0.55, 0.85, 0.1678], ["C", 0.85, 0.95, 0.1678], ["C", 0.75, 0.25, 0.1678], ["C", 0.05, 0.35, 0.1678], ["C", 0.95, 0.65, 0.1678], ["C", 0.25, 0.75, 0.1678], ["Si", 0.0, 0.0, 0.1343], ["Si", 0.3, 0.1, 0.1343], ["Si", 0.2, 0.4, 0.1343], ["Si", 0.5, 0.5, 0.1343], ["Si", 0.4, 0.8, 0.1343], ["Si", 0.7, 0.9, 0.1343], ["Si", 0.6, 0.2, 0.1343], ["Si", 0.9, 0.3, 0.1343], ["Si", 0.8, 0.6, 0.1343], ["Si", 0.1, 0.7, 0.1343], ["C", 0.25, 0.25, 0.1007], ["C", 0.35, 0.95, 0.1007], ["C", 0.45, 0.65, 0.1007], ["C", 0.55, 0.35, 0.1007], ["C", 0.65, 0.05, 0.1007], ["C", 0.75, 0.75, 0.1007], ["C", 0.85, 0.45, 0.1007], ["C", 0.95, 0.15, 0.1007], ["C", 0.05, 0.85, 0.1007], ["C", 0.15, 0.55, 0.1007], ["Si", 0.098, 0.203, 0.0677], ["Si", 0.1996, 0.903, 0.067], ["Si", 0.3033, 0.6028, 0.0657], ["Si", 0.4007, 0.3014, 0.0678], ["Si", 0.499, 0.9994, 0.0676], ["Si", 0.5955, 0.6972, 0.0651], ["Si", 0.6987, 0.3981, 0.0663], ["Si", 0.8015, 0.0978, 0.0676], ["Si", 0.8998, 0.7993, 0.0672], ["Si", 0.9994, 0.5012, 0.0672], ["C", 0.1468, 0.0555, 0.0346], ["C", 0.4501, 0.1509, 0.0354], ["C", 0.3523, 0.4494, 0.0329], ["C", 0.6429, 0.5444, 0.0299], ["C", 0.5454, 0.8506, 0.0321], ["C", 0.85, 0.948, 0.0338], ["C", 0.7526, 0.2452, 0.0344], ["C", 0.0487, 0.3526, 0.0338], ["C", 0.9488, 0.6501, 0.0333], ["C", 0.2523, 0.7566, 0.0315], ["Si", 0.9994, 0.0023, 0.0015], ["Si", 0.2938, 0.12, 0.0034], ["Si", 0.1979, 0.4073, 0.0017], ["Si", 0.5004, 0.4624, 0.9949], ["Si", 0.3897, 0.8372, 0.997], ["Si", 0.7011, 0.8933, 0.0012], ["Si", 0.6057, 0.1818, 0.0029], ["Si", 0.8999, 0.2988, 0.0013], ["Si", 0.7992, 0.5963, 0.0005], ["Si", 0.0983, 0.7049, 0.001], ["O", 0.2751, 0.7878, 0.6968], ["O", 0.338, 0.9856, 0.9774], ["Ti", 0.4999, 0.4447, 0.6581], ["O", 0.0531, 0.9123, 0.6479], ["O", 0.8066, 0.3859, 0.6246], ["Ti", 0.7943, 0.3983, 0.6782], ["Ti", 0.4405, 0.5974, 0.5812], ["O", 0.9638, 0.4333, 0.6998], ["O", 0.0671, 0.7161, 0.7379], ["O", 0.7458, 0.5036, 0.5089], ["Ti", 0.2981, 0.1085, 0.6453], ["Ti", 0.1573, 0.7612, 0.8449], ["O", 0.9515, 0.4954, 0.5611], ["O", 0.4862, 0.6619, 0.8707], ["Ti", 0.7406, 0.3148, 0.4947], ["Ti", 0.8413, 0.6512, 0.5465], ["O", 0.9468, 0.6475, 0.4236], ["O", 0.5165, 0.0283, 0.5503], ["O", 0.349, 0.9888, 0.4964], ["O", 0.1394, 0.0492, 0.4251], ["O", 0.3299, 0.4465, 0.4246], ["Ti", 0.3507, 0.4395, 0.4871], ["Ti", 0.0924, 0.5691, 0.5959], ["Ti", 0.1237, 0.69, 0.4881], ["O", 0.8808, 0.7184, 0.6711], ["O", 0.6061, 0.3111, 0.6844], ["Sn", 0.9312, 0.2957, 0.5853], ["O", 0.8143, 0.9244, 0.566], ["O", 0.9951, 0.7317, 0.5869], ["O", 0.7875, 0.9718, 0.667], ["O", 0.2019, 0.6682, 0.8938], ["O", 0.246, 0.2614, 0.9782], ["Ti", 0.6142, 0.8712, 0.7514], ["Sn", 0.4492, 0.7873, 0.8251], ["O", 0.9888, 0.9806, 0.7287], ["O", 0.1325, 0.9874, 0.5595], ["O", 0.4436, 0.7406, 0.7646], ["O", 0.8509, 0.4473, 0.9778], ["O", 0.953, 0.1153, 0.6128], ["O", 0.2565, 0.5045, 0.7248], ["O", 0.5921, 0.9106, 0.807], ["O", 0.2301, 0.6572, 0.8045], ["O", 0.1316, 0.6023, 0.6522], ["Ti", 0.3108, 0.9202, 0.5482], ["O", 0.7122, 0.6827, 0.5942], ["O", 0.3081, 0.9296, 0.6205], ["O", 0.5797, 0.865, 0.4271], ["O", 0.8569, 0.9516, 0.4249], ["O", 0.5318, 0.4292, 0.4593], ["Ti", 0.6556, 0.1059, 0.6795], ["O", 0.0488, 0.8538, 0.9779], ["O", 0.8311, 0.204, 0.6906], ["O", 0.4372, 0.686, 0.4546], ["O", 0.3373, 0.2641, 0.5018], ["O", 0.6712, 0.5803, 0.4267], ["O", 0.3502, 0.1867, 0.5973], ["Ti", 0.0622, 0.7528, 0.6791], ["O", 0.4363, 0.5107, 0.9509], ["Ti", 0.3746, 0.6429, 0.9153], ["O", 0.5725, 0.7988, 0.6958], ["O", 0.8174, 0.3097, 0.4419], ["O", 0.1863, 0.7472, 0.436], ["O", 0.4409, 0.6392, 0.6395], ["O", 0.6529, 0.0395, 0.9779], ["O", 0.6315, 0.0435, 0.7328], ["Ti", 0.5289, 0.2177, 0.5827], ["O", 0.4476, 0.7774, 0.5644], ["O", 0.867, 0.2473, 0.5292], ["O", 0.4401, 0.0461, 0.676], ["O", 0.7823, 0.7893, 0.7567], ["O", 0.6675, 0.5541, 0.6753], ["Ti", 0.5963, 0.6183, 0.4863], ["O", 0.7502, 0.7461, 0.9777], ["O", 0.2869, 0.8919, 0.8439], ["O", 0.9478, 0.7193, 0.5062], ["O", 0.1503, 0.5559, 0.9783], ["O", 0.4682, 0.5381, 0.5241], ["O", 0.5629, 0.3163, 0.9767], ["O", 0.589, 0.2597, 0.5282], ["Ti", 0.9881, 0.9373, 0.5898], ["O", 0.2641, 0.56, 0.5761], ["O", 0.0921, 0.3793, 0.6157], ["O", 0.671, 0.7494, 0.5187], ["Ti", 0.4698, 0.1306, 0.4946], ["O", 0.1801, 0.5142, 0.4924], ["O", 0.9498, 0.1504, 0.9781], ["Ti", 0.9541, 0.0644, 0.6781], ["Ti", 0.2653, 0.6683, 0.746], ["O", 0.6293, 0.1615, 0.4579], ["O", 0.0034, 0.835, 0.8194], ["Ti", 0.704, 0.7324, 0.6539], ["O", 0.4161, 0.1425, 0.428], ["O", 0.6391, 0.1515, 0.619], ["O", 0.4218, 0.7699, 0.9526], ["O", 0.5213, 0.4158, 0.6023], ["O", 0.1373, 0.1737, 0.6758], ["O", 0.0655, 0.3551, 0.4239], ["O", 0.3423, 0.3446, 0.6642], ["Sn", 0.1491, 0.392, 0.6788], ["Ti", 0.6322, 0.8734, 0.57], ["O", 0.2253, 0.7727, 0.5248], ["Ti", 0.9543, 0.8418, 0.7653], ["Ti", 0.4176, 0.838, 0.6602], ["O", 0.587, 0.8746, 0.6246]]}, "definitions": "The barrier for holes is the channel's valence edge less the insulator's, and that for electrons is the insulator's conduction edge less the channel's. By our own rule, the glass's valence edge passes over one filled level for every 20 anions, which in oxides usually puts it 0.2 to 0.7 eV under the highest, and with nitrogen can put it further. Its conduction edge passes over up to as many empty levels that are spread over fewer than ten atoms.", "run_times": ["r²SCAN and HSE06 on the channel's crystal in our DFT code (8 atoms): 9 s on 16 vCPUs (AMD EPYC).", "melt, quench and vibrations of the glass with PET-MAD, 6 runs (105 atoms): 926 to 996 s each on 4 vCPUs (Intel Xeon).", "r²SCAN relaxation of the glass in our DFT code, 6 runs (105 atoms): 192 to 433 s each on 16 vCPUs (AMD EPYC).", "levels of the glass in our DFT code, once with HSE06 and twice with dielectric-dependent PBE0, 6 runs (105 atoms): 382 to 717 s each on 16 vCPUs (AMD EPYC, Intel Xeon).", "melt and quench of the insulator on the channel with PET-MAD, 10 runs (234 atoms): 547 to 1,617 s each on 16 vCPUs (AMD EPYC, Intel Xeon).", "r²SCAN relaxation of the stack in our DFT code, 10 runs (234 atoms): 91 to 349 s each on 16 vCPUs (AMD EPYC, Intel Xeon)."]}